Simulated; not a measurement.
{"formula": "BiAuO3", "space_group": "Pbcm", "property": "lattice thermal conductivity", "of": {"temperature_K": 300}, "method": {"name": "the phonons' Boltzmann equation with three-phonon, four-phonon and isotope scattering, and wave-like tunnelling between branches, on forces from r²SCAN", "program": "The DFT code, phono3py 4.13 and FourPhonon 1.3, with our own scripts for the force constants", "known_error": "In our test of r²SCAN near 300 K on 7 crystals with such strongly damped phonons, it was typically a factor of 1.4 from the measured value, and mostly too low."}, "notes": ["The crystal is taken as perfectly ordered, and any mixing of its elements on one kind of site, as in a solid solution, would usually lower the conductivity, and greatly if their masses differ widely.", "The conductivity is a mean over directions, for the perfect lattice as it is at 0 K, whether or not that survives to this temperature.", "The force constants were fitted to the forces in 70 randomly displaced supercells, with Born charges found by perturbation theory with r²SCAN.", "The strongest bonds set the cubic forces' share, which says little of a loosely held atom.", "The carriers' medians are weighted by the heat that each mode carries, and that of the free path needn't be the product of the other two. These medians follow whichever modes still carry the heat, so more scattering can raise them.", "The carriers' speed along a direction is only its part that way, and the figures that name no direction are of the mean.", "Branches are counted from the lowest at each wavevector.", "The phonons' mesh has 351 wavevectors, and a listed mode's share of the heat is that of all its equivalent wavevectors together. The modes nearest Γ also stand for the longer waves that the mesh misses, so their shares, and those of the lowest frequencies, depend on the mesh. The four-phonon rates are sampled at random, so the lifetime and share of a mode that is scattered mostly that way can be far off.", "Tunnelling between branches is in the conductivity, and is left out of the shares of the heat and of the medians.", "Wavevectors q are in the reciprocal axes of the conventional cell.", "The vibrations are calculated without spin–orbit coupling, which can shift them with such heavy atoms."], "caution": "Some of these results are doubtful; see the notes after them.", "structure": {"cell": {"a": 4.057, "b": 13.06, "c": 5.599}, "sites": [["Bi", "4d", 0.2044, 0.0765, 0.25], ["Au", "4d", 0.4119, 0.8293, 0.25], ["O", "4c", 0.3461, 0.25, 0], ["O", "8e", 0.2299, 0.5732, 0.5109]], "relaxed_in": "r²SCAN", "starting_structure": "a guess, made by putting other elements into another crystal's structure, and relaxing or resizing it with learned potentials"}, "values": {"conductivity_W_per_m_K": 1.7, "conductivity_by_axis_W_per_m_K": {"a": 0.92, "b": 1.5, "c": 2.5}, "isotopically_pure_conductivity_W_per_m_K": 1.7, "conductivity_in_100_nm_grains_W_per_m_K": 1.5, "conductivity_by_axis_within_one_100_nm_grain_W_per_m_K": {"a": 0.81, "b": 1.4, "c": 2.2}, "frequency_below_which_heat_is_carried_in_100_nm_grains_cm-1": {"50%": 52, "90%": 307}, "percent_of_heat_by_the_lowest_three_branches_in_100_nm_grains": 41, "lattice_thermal_diffusivity_mm2_per_s": 0.72, "isochoric_heat_capacity_MJ_per_m3_K": 2.29, "heat_carriers": {"median_free_path_nm": 6.9, "median_speed_km_per_s": 1.8, "median_lifetime_ps": 4.1, "percent_of_heat_capacity_that_carries_half_the_heat": 1.8}, "heat_carriers_along_the_best_direction": {"median_speed_km_per_s": 1.6, "median_lifetime_ps": 3.6, "percent_of_heat_capacity_that_carries_half_the_heat": 1.3}, "heat_carriers_along_the_worst_direction": {"median_speed_km_per_s": 1.2, "median_lifetime_ps": 4.4, "percent_of_heat_capacity_that_carries_half_the_heat": 0.69}, "frequency_below_which_heat_is_carried_cm-1": {"50%": 45, "90%": 273}, "percent_of_heat_by_frequency_cm-1": {"0 to 50": 55, "50 to 100": 17, "100 to 150": 10, "150 to 200": 3, "200 to 250": 4, "250 to 300": 3, "300 to 350": 2, "350 to 400": 1, "400 to 450": 1, "over 450": 5}, "percent_of_heat_by_branch": {"1": 17, "2": 17, "3": 14, "4": 7, "5": 5, "6": 3, "7 to 60": 38}, "modes_that_carry_the_most_heat": [{"branch": 3, "at": "q = (0, 0, 1/9)", "equivalent_wavevectors": 2, "frequency_cm-1": 33, "speed_km_per_s": 4.8, "lifetime_ps": 17, "percent_of_heat": 4.0}, {"branch": 3, "at": "q = (1/13, 0, 1/9)", "equivalent_wavevectors": 4, "frequency_cm-1": 36, "speed_km_per_s": 4.2, "lifetime_ps": 10, "percent_of_heat": 3.2}, {"branch": 5, "at": "q = (0, 1/3, 1/9)", "equivalent_wavevectors": 4, "frequency_cm-1": 43, "speed_km_per_s": 3.7, "lifetime_ps": 8.4, "percent_of_heat": 2.6}, {"branch": 2, "at": "q = (0, 1/3, 1/9)", "equivalent_wavevectors": 4, "frequency_cm-1": 24, "speed_km_per_s": 2.0, "lifetime_ps": 22, "percent_of_heat": 2.0}, {"branch": 1, "at": "q = (0, 1/3, 0)", "equivalent_wavevectors": 2, "frequency_cm-1": 15, "speed_km_per_s": 1.9, "lifetime_ps": 32, "percent_of_heat": 1.7}, {"branch": 2, "at": "q = (1/13, 1/3, 1/9)", "equivalent_wavevectors": 8, "frequency_cm-1": 26, "speed_km_per_s": 1.8, "lifetime_ps": 14, "percent_of_heat": 1.6}, {"branch": 1, "at": "q = (0, 0, 1/9)", "equivalent_wavevectors": 2, "frequency_cm-1": 12, "speed_km_per_s": 1.8, "lifetime_ps": 45, "percent_of_heat": 1.6}, {"branch": 3, "at": "q = (1/13, 0, 0)", "equivalent_wavevectors": 2, "frequency_cm-1": 18, "speed_km_per_s": 2.8, "lifetime_ps": 19, "percent_of_heat": 1.5}], "heat_capacity_weighted_anharmonic_linewidth_percent_of_frequency": 5.2, "cubic_forces_at_classical_thermal_displacements_percent_of_harmonic": 15, "four_phonon_percent_of_heat_carrying_phonons_scattering": 18, "tunnelling_percent_of_conductivity": 23}, "ground_state": {"method": "r²SCAN", "program": "dft", "energy_above_hull_meV_per_atom": 5, "magnetic_order": "none"}, "notes_on_the_results": {"notes": ["The conductivity would be 21% higher without four-phonon scattering, and 1% lower in the relaxation-time approximation.", "Our own correction for the longest sound waves, which phono3py's mesh samples poorly, gives 9% of the conductivity.", "The grains' walls are taken to scatter every phonon. The conductivity in grains includes 0.38 W/(m K) of tunnelling, which was calculated again with the walls' scattering added to the modes' widths. The values by axis within one grain include tunnelling.", "Tunnelling isn't calculated again for the mean values without four-phonon scattering and with one isotope of each element, but is held at 0.38 W/(m K).", "By the fitted force constants, the lowest optical mode at Γ is 35 cm⁻¹, moving the atoms mostly along a, with 76% of its kinetic energy on Bi and 15% on Au; and the lowest mode of the waves that double the cell, at q = (0, 1/2, 0), is 23 cm⁻¹, moving the atoms mostly along a, with 53% of its kinetic energy on Bi, 37% on Au and 10% on O. Under 40 cm⁻¹ the fit can be off by tens of cm⁻¹, and can hide a weak instability. A mode can be low because its atoms are heavy, so these shares needn't show which atom is held most loosely.", "At 300 K its phonons are strongly damped. Heat then also shifts their frequencies, which is left out, and can change the value by a third or more.", "A separate calculation of its harmonic spectrum, by frozen waves, found no imaginary mode at its own wavevectors.", "The remaining notes are on the crystal's structure and ground state.", "In our tests on compounds of Rh, Ir, Pd, Pt or Au with oxygen or a halogen, so narrow a gap in r²SCAN was typically 45 to 65% narrower than HSE06's, which may itself be too wide."]}, "run_times": {"this_property": ["Drawing of randomly displaced supercells: 1 s on 4 vCPUs (AMD EPYC).", "r²SCAN single point, 74 runs: from 11 s (60 atoms, 12 k-points) to 50 s (100 atoms, 12 k-points) on 16 vCPUs (AMD EPYC), summing to 31 min.", "r²SCAN DFPT permittivity and Born charges with their ground state (20 atoms, 80 k-points, further k-points of its own for the field's response): 44 s on 16 vCPUs (AMD EPYC).", "phono3py and FourPhonon, phonon Boltzmann transport with three-phonon scattering and randomly sampled four-phonon processes, after a fit of force constants to given forces (20 atoms, 351 three-phonon q-points): 4.5 min on 16 vCPUs (AMD EPYC).", "Together these used 9.7 vCPU-hours."]}}